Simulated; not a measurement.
{"material": "amorphous Si₁₀Te₅₀S₄₀", "nominal_atomic_percent": {"S": 40.0, "Si": 10.0, "Te": 50.0}, "how_its_cells_were_made": "A learned potential (a NEP) cooled 6 melts of about 100 atoms (starting temperature 1200 K) at 0.7 K/ps, under 0.3 GPa, and another, PET-MAD, annealed them. VASP, in r²SCAN+rVV10 without spin, then relaxed each glass's atoms and volume at 0 K. The melts were cooled under a load, which was chosen to bring six trial glasses near their measured densities. So fast a quench leaves more disorder than a real glass has, and the composition may really crystallise or unmix.", "cell": "Number 4 of 6. One cell's values scatter about the glass's.", "atoms_in_the_cell": {"S": 40, "Si": 10, "Te": 50}, "structure": {"method": "A learned potential's quench, last relaxed in r²SCAN+rVV10 by our DFT code.", "cubic_cell_side_angstrom": 14.625, "positions_angstrom": {"S": [[1.61, 0.01, 4.21], [13.27, 4.13, 10.42], [13.78, 3.67, 14.05], [12.53, 12.34, 9.44], [13.97, 9.66, 4.77], [10.35, 7.67, 7.17], [5.82, 3.21, 8.12], [9.34, 14.45, 7.97], [10.74, 4.66, 12.87], [3.52, 9.36, 3.72], [6.39, 14.04, 1.8], [9.58, 0.34, 14.37], [12.58, 1.3, 8.23], [11.78, 1.64, 11.79], [6.01, 1.73, 13.96], [8.08, 1.14, 11.2], [12.02, 13.26, 5.87], [0.78, 11.17, 4.92], [13.6, 8.87, 8.87], [6.46, 7.29, 3.2], [10.04, 3.13, 9.07], [10.16, 12.99, 11.4], [4.48, 5.22, 5.4], [4.61, 0.27, 11.03], [3.67, 4.97, 10.37], [3.7, 11.55, 6.46], [6.19, 4.1, 2.36], [10.39, 2.24, 5.66], [7.02, 13.2, 12.9], [6.23, 6.41, 8.31], [11.29, 7.61, 5.37], [6.83, 4.42, 11.32], [9.3, 11.28, 6.72], [14.44, 11.66, 14.18], [9.02, 13.93, 4.42], [5.57, 0.6, 3.24], [1.56, 10.65, 9.13], [7.69, 4.82, 5.45], [1.95, 8.44, 6.64], [14.1, 9.65, 14.02]], "Si": [[11.94, 2.54, 9.84], [6.31, 0.5, 12.22], [6.13, 5.36, 4.06], [2.56, 10.1, 5.5], [12.51, 3.58, 12.35], [5.71, 4.77, 9.64], [10.51, 1.58, 7.67], [8.86, 14.21, 12.45], [9.93, 13.27, 6.27], [6.04, 4.89, 6.83]], "Te": [[13.62, 2.35, 4.49], [4.42, 0.54, 6.58], [1.47, 1.94, 9.13], [12.11, 12.55, 13.0], [11.96, 5.19, 5.12], [2.81, 1.99, 12.19], [2.64, 8.23, 11.94], [8.18, 1.53, 4.9], [3.77, 6.95, 0.57], [12.04, 7.09, 8.85], [1.26, 6.16, 3.84], [6.86, 11.91, 3.02], [3.87, 13.63, 4.37], [2.37, 5.74, 8.49], [1.2, 3.49, 3.09], [10.51, 3.72, 2.04], [6.88, 11.66, 6.75], [8.3, 2.38, 14.43], [13.47, 9.56, 2.41], [2.23, 14.08, 8.17], [1.41, 4.23, 13.32], [9.34, 9.54, 11.05], [8.08, 6.89, 11.38], [9.28, 6.85, 1.0], [4.02, 4.26, 1.14], [0.09, 0.75, 0.7], [7.2, 7.63, 13.87], [6.49, 12.55, 9.3], [10.46, 10.82, 14.51], [12.03, 1.36, 2.41], [12.72, 11.34, 7.31], [11.25, 11.34, 2.4], [3.57, 12.83, 13.25], [5.9, 10.48, 0.92], [2.97, 8.59, 8.99], [1.52, 3.23, 6.63], [6.81, 9.9, 10.05], [1.22, 11.04, 11.48], [13.99, 5.21, 7.17], [2.89, 0.58, 0.07], [12.35, 5.79, 2.3], [0.43, 13.34, 2.51], [3.19, 11.08, 0.76], [4.97, 10.0, 12.23], [11.44, 6.77, 13.89], [14.58, 13.42, 10.26], [1.1, 7.19, 1.34], [5.68, 8.93, 4.78], [14.57, 6.93, 11.98], [13.29, 9.42, 11.57]]}}, "density": {"method": "The volume that VASP's r²SCAN+rVV10 gave after the learned potential's quench.", "known_error": "It was about 4% under the measured density in 32 chalcogenide glasses and films.", "g_per_cm3": 4.22}, "thermal_conductivity": {"method": "Calculated by the harmonic theory of Allen and Feldman, in r²SCAN+rVV10 without spin, by our plane-wave PAW DFT code. That relaxed the cell's atoms again at its volume, to 0.003 eV/Å, and found its force constants by perturbation theory, at 300 eV and Γ. They were interpolated to 4×4×4 wavevectors, with the long-ranged forces of the Born charges. A mode's diffusivity sums its couplings to the others by the heat flux, and we gave that sum's delta function a Gaussian's standard deviation of 0.42 meV, which is four spacings of the lower half of the modes. The modes have Bose–Einstein statistics, and the structure is frozen at every temperature. Anharmonicity, the long free paths of sound waves, any electrons' heat and a film's interfaces are left out.", "known_error": "It usually reads low, and it failed its check on changes. For about 35 chalcogenide glasses and films at room temperature, it gave a median of about 0.75 of the measured value, and 0.6 to 1.15 for eight in ten. Most bulk selenides read about 0.7, as did Ge₂Sb₂Te₅, the best-measured film, while one laboratory's films and two Te-rich glasses mostly read high. It followed the changes among bulk Ge–Ga–Se glasses, but among like tellurides it did worse than assuming none. Other temperatures are unchecked, and many such glasses soften or crystallise below 600 K.", "cautions": ["Some of these results are doubtful; see the notes after them."], "at_300_k_w_per_m_k": 0.134, "along_x_y_and_z_at_300_k_w_per_m_k": [0.124, 0.13, 0.147], "by_temperature_w_per_m_k": {"100 K": 0.123, "150 K": 0.129, "200 K": 0.131, "250 K": 0.133, "300 K": 0.134, "400 K": 0.135, "500 K": 0.135, "600 K": 0.135}, "notes_on_the_results": {"cautions": ["In this cell, some interpolated modes away from Γ are imaginary, and are left out."]}}, "dielectric_response": {"method": "Perturbation theory in r²SCAN+rVV10 by our DFT code, on one shifted k-point, with the ions' part from the harmonic modes at Γ. One soft mode can dominate that part in a cell.", "known_error": "These weren't checked against measurements, and defect levels in a quenched cell's gap can inflate them. In 99 chalcogenide cells the electronic constant was a median 6% above that of a method in VASP, and the static one 9%. In this cell, the program warned that the k-points may be too few for this response.", "electronic_dielectric_constant": 11.5, "static_dielectric_constant": 29.5, "mean_born_charges_e": {"S": -1.5, "Si": 2.86, "Te": 0.63}}, "run_times": ["r²SCAN+rVV10 relaxation, perturbation theory with a field and Allen–Feldman sums in our DFT code (100 atoms): 1,185 s on 16 vCPUs (AMD EPYC)."]}